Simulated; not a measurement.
{"formula": "Ba2Y(CO3)2F3", "space_group": "Pbcn", "property": "point defect", "of": {"defect": "Cl on O's site", "site": ["O", "8d", 0.0894, 0.4797, 0.8862]}, "method": {"name": "r²SCAN supercell at one k-point, searched from several starting structures in PBEsol, corrected for its size, and set against HSE06's band edges", "program": "VASP 6.6.1, with our DFT code for the band edges and the permittivity, and pydefect 0.10.1 for the correction", "known_error": "Twenty donors' levels were 0.15 eV from measured ones on average, but the seven deeper than 0.1 eV were 0.4 off and the worst 1.4; formation energies were 0.5 eV off for Schottky and Frenkel pairs, nearly all in halides, and a like calculation of neutral oxygen vacancies was 0.8 eV off."}, "notes": ["A charge more negative than −1 would be unusual for this defect, and isn't counted. Its last electrons may be trapped on the host's atoms beside it. Whether a charge more negative than −1 is stable isn't known, since that turns on an energy that this method can't give.", "The remaining notes are on the crystal's structure and ground state.", "The gap in r²SCAN is typically 20 to 30% too narrow, by our tests."], "caution": "Some of these results are doubtful; see the notes after them.", "values": {"host_band_gap_eV": 7.36, "stable_charges": [1, -1], "further_charges_may_be_stable": true, "transition_levels": [{"charges": "+1/-1", "above_valence_band_eV": 3.99, "below_conduction_band_eV": 3.37}], "formation_energy_with_fermi_level_at_valence_band_top_eV": {"+1": -0.15, "0": 3.88, "-1": 7.84}, "formation_energy_with_fermi_level_in_mid_gap_eV": 3.53, "growth_for_these_energies": {"favours_the_defect": "most", "chemical_potentials_from_elements_at_0_K_eV": {"Cl": -1.38, "O": -2.05}, "in_equilibrium_with": ["elemental C", "solid Y(CO₃)F from our own calculations", "solid CO₂ from the Materials Project", "solid BaClF from the Materials Project"]}, "capture_of_a_carrier": {"charge_before": -1, "captures": "hole", "zero_phonon_line_eV": 3.96, "relaxation_energy_eV": 1.95, "mean_phonon_energy_meV": 89, "huang_rhys_factor": null, "classical_barrier_to_nonradiative_capture_eV": 0.52, "emission_peak_if_radiative_eV": 2.01, "emission_width_at_300_K_eV": 1.01}}, "structure": {"cell": {"a": 9.467, "b": 6.96, "c": 11.805}, "sites": [["Ba", "8d", 0.1203, 0.2382, 0.0711], ["Y", "4c", 0, 0.7726, 0.25], ["C", "8d", 0.1943, 0.4795, 0.3204], ["O", "8d", 0.0894, 0.4797, 0.8862], ["O", "8d", 0.1876, 0.4562, 0.7176], ["O", "8d", 0.202, 0.1197, 0.8552], ["F", "4c", 0, 0.1003, 0.25], ["F", "8d", 0.0941, 0.1504, 0.578]], "relaxed_in": "r²SCAN", "starting_structure": "a measured one from the Crystallography Open Database"}, "ground_state": {"method": "r²SCAN", "program": "our DFT code", "energy_above_hull_meV_per_atom": 0, "magnetic_order": "none"}, "notes_on_the_results": {"notes": ["Charges from +1 to −3 were calculated, in a supercell of 112 atoms whose images lie 11.7 Å apart. There, at one mean-value k-point, away from Γ, VASP relaxed 20 defect structures with PBEsol, and then, with r²SCAN, the best at each charge that the defect held. A relaxation stops, often at its first step in the second functional, once it is predicted to gain under 4 meV more in the first or 8 meV in the second, and that gain is counted. One that runs out of steps may have up to 50 meV left. The size correction (after Kumagai and Oba) uses a static permittivity of 7.8 to 9.8 by axis. Of three sites it is on the one that is lowest at a charge of +1, by 0.15 and 0.29 eV in PBEsol. Its other charges were started only there, and on another site its levels may differ.", "Aligned by the mean electrostatic potential, HSE06's valence-band top lies 0.88 eV below r²SCAN's, and its conduction-band bottom 0.44 eV above r²SCAN's, whose gap is 6.05 eV with the supercell's settings. Unless it is said below, a deep level stays put while those edges move, so its depth changes by that edge's shift.", "The level (+1/−1) takes more than one electron at once, but there the charge 0 lies 0.04 eV higher, so near that a negative U isn't shown.", "At a charge of +1, it has 1 C at 1.80 Å, where O had 1 C at 1.29 Å, and lies 0.5 Å off the site. At a charge of −1, it has 1 C at 2.72 Å, 5 O at 2.79 to 3.30 Å, 3 Ba at 2.84 to 3.43 Å, 1 Y at 2.96 Å and 2 F at 3.00 to 3.18 Å, where O had 1 C at 1.29 Å, 4 O at 2.20 to 2.90 Å, 1 Y at 2.53 Å, 2 Ba at 2.77 to 2.84 Å and 1 F at 2.91 Å, and lies 0.5 Å off the site, and one C atom has moved 1.2 Å away from the defect's site. At a charge of −2, with one unpaired electron and 52% of the atoms' spin on one C, it has 1 C at 2.75 Å, 5 O at 2.82 to 3.29 Å, 3 Ba at 2.85 to 3.34 Å, 1 Y at 2.91 Å and 2 F at 3.02 to 3.16 Å, where O had 1 C at 1.29 Å, 4 O at 2.20 to 2.90 Å, 1 Y at 2.53 Å, 2 Ba at 2.77 to 2.84 Å and 1 F at 2.91 Å, and lies 0.5 Å off the site, and one C atom has moved 1.2 Å away from the defect's site. At a charge of −3, it has 1 C at 2.62 Å, 2 F at 2.71 to 3.04 Å, 3 O at 2.80 to 3.10 Å and 3 Ba at 2.81 to 3.15 Å, where O had 1 C at 1.29 Å, 3 O at 2.20 to 3.19 Å and 2 Ba at 2.77 to 2.84 Å, and lies 1.2 Å off the site, and one C atom has moved 1.2 Å off its site.", "At a charge of −1 the defect can capture a hole from the valence-band top, which frees 3.96 eV. The atoms then move, by 6.3 amu^½ Å in mass-weighted distance, and give 1.95 eV to phonons, so the emission peaks at 2.01 eV. Of that relaxation, 0.41 eV is the correction for the cell's size, mostly for the ions' polarisation beyond it. The motion and its forces are only those within the cell. By the forces that set off that motion, the phonons' mean energy is 89 meV, and so the Huang–Rhys factor is 22. That makes the band 0.98 eV wide at half its height in the cold, and 1.01 eV at 300 K. The two states' parabolas cross 0.52 eV up, which is the classical barrier to capture without light. Any error in HSE06's gap passes into these energies. This capture is at the level (0/−1), 3.96 eV above the valence-band top and 3.41 eV below the conduction-band bottom. That isn't among the levels above, since the state at a charge of 0 misses being stable by 0.04 eV where it comes nearest. In that state, with one unpaired electron and 54% of the atoms' spin on one C, it has 1 C at 2.27 Å, 1 O at 2.74 Å, 2 Ba at 2.88 to 2.92 Å and 1 Y at 2.92 Å, where O had 1 C at 1.29 Å, 1 O at 2.23 Å, 1 Y at 2.53 Å and 2 Ba at 2.77 to 2.84 Å, and lies 0.4 Å off the site, and one C atom has moved 0.8 Å away from the defect's site. Stiff modes rule the phonons' mean energy, and far softer ones the atoms' motion, so that Huang–Rhys factor can't be trusted. The hole is taken from its band's edge, though by this method it first traps itself in this crystal, by 1.07 eV, which would lower the zero-phonon line by as much. In our tests in GaN, this method's emission peaks were 0.15 to 0.9 eV too low.", "These numbers aren't settled, and are only for information. With the Fermi level at the valence-band top, the formation energy came out at 14.21 eV at a charge of −2 and 21.32 eV at −3. Counted from the valence-band top, the runs put the level (−1/−2) at 6.37 eV and the level (−2/−3) at 7.11 eV.", "Cl₂, F₂ and O₂ are taken as no richer than at 1000 K and 1 bar, and all else is at 0 K. With the Fermi level less than 0.15 eV above the valence-band top its energy is below zero, so it would form until it had pushed the Fermi level back. The supercell's shape and volume were held, and the strain around this Cl reaches its images, so the formation energies may be too high or too low.", "Only the nearest neighbours are listed, so longer bonds may be left out. HSE06 often makes so wide a gap too narrow, by a few tenths of an eV or, in the widest, by over 2 eV, so levels may lie further from one edge or both than is given, and one just inside the true gap may be missed. The edges' error also passes into the formation energies of charged states, and of those with a shallow or localised carrier."]}, "run_times": {"this_property": ["Our DFT code, r²SCAN single point (56 atoms, 12 k-points): 17 s on 4 vCPUs (AMD EPYC 9R45).", "Our DFT code, HSE06 single point with band energies (56 atoms, 8 k-points, bands at 5 k-points): 6.5 min on 32 vCPUs (AMD EPYC).", "Our DFT code, r²SCAN single point with band energies (56 atoms, 45 k-points, bands at 4 k-points): 25 s on 16 vCPUs (AMD EPYC).", "Our DFT code, r²SCAN DFPT Γ-point phonons, permittivity and Born charges with their ground state (56 atoms, 12 k-points, further k-points of its own for the field's response): 4.3 min on 16 vCPUs (AMD EPYC).", "pydefect, finite-size charge corrections, 26 runs: 2 to 4 s each on 4 vCPUs (AMD EPYC), summing to 76 s.", "Its runs, timed or not, include those on the perfect crystal, and any on an element, but not those behind its hull of competing phases."]}}